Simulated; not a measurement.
{"formula": "K2MnP2S7", "space_group": "P-1", "property": "refractive index and optical absorption", "method": {"name": "r²SCAN+rVV10 by independent particles, moved to HSE06's gap, without excitons, local fields, phonons or spin–orbit coupling", "program": "dft", "known_error": "We have no test on magnets, and in our tests on 54 other crystals with direct gaps over 1.2 eV, it missed the refractive index measured below the gap by 3% on average."}, "notes": ["In a magnet one shift for all transitions is crude, and those within an ion's own shell, which colour many such crystals, are missing.", "The onsets share the error of HSE06's gap. In our tests on 44 magnetic insulators of 3d metals, HSE06 missed the measured gap, mostly an edge of absorption, by 0.7 eV on average, and was usually too wide.", "The remaining notes are on the crystal's structure and ground state.", "Without a U, the gap in r²SCAN+rVV10 of a compound with moments on an open d shell can be several times too narrow.", "r²SCAN+rVV10 can choose the wrong magnetic order, or give one to a crystal that really has none."], "caution": "Some of these results are doubtful; see the notes after them.", "values": {"refractive_index_at_long_wavelengths": 2.34, "electronic_permittivity": 5.49, "refractive_index_at_589_nm": 2.48, "refractive_index_at_589_nm_by_polarisation": {"at 33° from c": 2.23, "at 45° from a": 2.53, "at 48° from b": 2.66}, "birefringence_at_long_wavelengths": 0.379, "birefringence_at_589_nm": 0.427, "abbe_number": null, "onset_of_direct_absorption_at_1_per_μm_eV": 1.23, "onset_above_band_gap_eV": 0.0, "onset_of_direct_absorption_at_10_per_μm_eV": 2.46, "direct_absorption_at_589_nm_per_μm": 3.0, "efficiency_of_an_ideal_solar_cell_0.5_μm_thick_by_direct_absorption_percent": 31.8}, "structure": {"cell": {"a": 8.384, "b": 8.765, "c": 8.853, "alpha": 72.6, "beta": 73.62, "gamma": 74.24}, "sites": [["K", "2i", 0.1579, 0.0498, 0.1161], ["K", "2i", 0.1626, 0.619, 0.5374], ["Mn", "2i", 0.4911, 0.325, 0.1974], ["P", "2i", 0.1881, 0.6053, 0.1097], ["P", "2i", 0.4419, 0.9427, 0.4361], ["S", "2i", -0.0213, 0.7323, 0.2231], ["S", "2i", 0.1901, 0.9977, 0.4944], ["S", "2i", 0.2033, 0.3582, 0.2023], ["S", "2i", 0.2137, 0.6791, 0.8625], ["S", "2i", 0.4152, 0.6221, 0.1491], ["S", "2i", 0.4603, 0.2996, 0.497], ["S", "2i", 0.4608, 0.9582, 0.8044]], "relaxed_in": "r²SCAN+rVV10", "starting_structure": "a guess, made by putting other elements into another crystal's structure, and relaxing or resizing it with learned potentials"}, "ground_state": {"method": "r²SCAN+rVV10", "program": "dft", "energy_above_hull_meV_per_atom": 0, "magnetic_order": "antiferromagnetic"}, "notes_on_the_results": {"notes": ["Every transition is moved up by 0.58 eV, which makes the least direct gap 1.23 eV, as in HSE06. That is also its band gap.", "The transition across r²SCAN+rVV10's least direct gap is weak: its Kane energy 2|p|²/m is 0.08 eV, as a mean over polarisations. That is summed over the 2 transitions within about 0.03 eV of the lowest. No transition at that point up to 3.0 eV higher has a mean Kane energy of 1 eV.", "Some polarisation reaches 1 per μm at 1.23 eV, and at 1.69 eV all of them do, a spread of 0.45 eV. The first polarisation lies at 50° from b and the last at 28° from c, 59° apart.", "Up to 8 eV, the mean ε₂, smoothed by 0.1 eV, has 5 peaks, of which the lowest in energy and the most prominent are 1.1 at 1.4 eV, 1.7 at 2.5 eV, 2.5 at 3.7 eV and 5.1 at 6.2 eV.", "Light of 589 nm lies above the direct gap, so the index there is the real part of a complex one, which we haven't tested and which can change fast with the wavelength. The mean index rises by 0.0201 from 656 to 486 nm, for an Abbe number of 74.2, which doesn't count, since the crystal absorbs at or near those wavelengths.", "Sunlight (AM1.5G) offers 38.6 mA/cm² above the band gap of 1.23 eV, of which a film 500 nm thick on a mirror, with no reflection at its front, absorbs 37.1. With only the radiative loss of a perfect absorber with that gap, a film's efficiency would be 31.8%."]}, "run_times": {"this_property": ["HSE06 single point with band energies (48 atoms, 4 k-points, bands at 6 k-points, spin-polarised): 3.5 min on 32 vCPUs (Intel Xeon).", "r²SCAN+rVV10 single point with independent-particle optics (48 atoms, 40 k-points, 402 bands, k·p interpolation between the k-points, spin-polarised): 6.0 min on 16 vCPUs (Intel Xeon).", "r²SCAN+rVV10 single point with independent-particle optics (48 atoms, 40 k-points, 1 k-point for the optics, 90 empty bands, spin-polarised): 95 s on 16 vCPUs (AMD EPYC).", "Together these used 3.9 vCPU-hours."]}}